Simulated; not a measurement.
{"formula": "C3H6Br2Cu2N6", "space_group": "P2_1/m", "property": "orbital make-up of the electronic states", "method": {"name": "r²SCAN+rVV10, with Löwdin's projections of the states", "program": "our DFT code", "known_error": "In our tests on 61 crystals, our DFT code and VASP agreed within 0.05 eV on a centre and 1 point on a share nine times in ten, but another choice of orbitals often changes a share by 10 to 60% of itself, and typically moves a centre by 0.1 eV, or by 0.3 for an early metal's d and 0.7 for a metal's p."}, "notes": ["Our DFT code projects the states on free atoms' orbitals, made orthogonal by Löwdin's method, and our own script averages over energy, so counts and shares are approximate.", "A shell's centre is the mean energy of the middle 80% of its filled states, over all its element's atoms, and its marks are the means around their 10% and 90% points. Its count includes its share of the bonds, so a formally empty shell has one too.", "Energies are from the valence-band top, and states are counted down to −12 eV. A shell may have gaps between its marks, so its centre is a mean and needn't be a level. Weight in a distant band can pull a mark far out, and the centre too.", "The shares of the highest filled and the lowest empty state are means over any states that are degenerate with them. Those within 0.3 eV can differ, since a flatter band nearby can outweigh that state.", "These states are calculated without spin–orbit coupling, which would split Br 4p.", "The remaining notes are on the crystal's structure and ground state.", "r²SCAN binds monovalent Cu in halides too weakly against divalent Cu and the metal, by 0.3 to 0.5 eV for each Cu atom in our tests against measurement. So it makes the real CuCl, CuBr and CuI unstable, and halides with less Cu too stable.", "r²SCAN+rVV10 puts Cu's and Ag's filled d levels too high, so such a compound's gap is typically 0.6 to 1.1 eV too narrow, and can close."], "caution": "Some of these results are doubtful; see the notes after them.", "structure": {"cell": {"a": 3.742, "b": 16.17, "c": 7.446, "beta": 99.51}, "sites": [["Cu", "4f", 0.1691, 0.0692, 0.0273], ["C", "2e", 0.1841, 0.25, 0.0767], ["C", "4f", 0.0186, 0.1803, 0.3173], ["N", "2e", 0.2871, 0.25, 0.9137], ["N", "2e", 0.96, 0.25, 0.4031], ["N", "4f", 0.0386, 0.6094, 0.6006], ["N", "4f", 0.1321, 0.1761, 0.1532], ["H", "4f", 0.0354, 0.5553, 0.6679], ["H", "4f", 0.1546, 0.6114, 0.4875], ["H", "4f", 0.3473, 0.196, 0.8571], ["Br", "4f", 0.398, 0.5559, 0.2039]], "relaxed_in": "r²SCAN+rVV10", "starting_structure": "a measured one from the Crystallography Open Database"}, "values": {"filled_shells": {"Cu 3d": {"electrons_per_atom": 9.8, "centre_eV": -0.98, "lower_mark_eV": -2.9, "upper_mark_eV": -0.3}, "C 2p": {"electrons_per_atom": 1.8, "centre_eV": -7.66, "lower_mark_eV": -11.1, "upper_mark_eV": -5.3}, "N 2p": {"electrons_per_atom": 3.7, "centre_eV": -5.82, "lower_mark_eV": -10.1, "upper_mark_eV": -2.1}, "H 1s": {"electrons_per_atom": 0.4, "centre_eV": -8.75, "lower_mark_eV": -10.7, "upper_mark_eV": -7.3}, "Br 4p": {"electrons_per_atom": 5.5, "centre_eV": -3.77, "lower_mark_eV": -5.1, "upper_mark_eV": -1.0}}, "shares_within_0.3_eV_of_the_valence_band_top_percent": {"Cu 3d": 73, "Br 4p": 17, "N 2p": 6, "the rest": 3}, "shares_within_0.3_eV_of_the_conduction_band_bottom_percent": {"H 1s": 11, "N 2p": 10, "C 2p": 10, "Br 4p": 9, "Cu 3d": 2, "the rest": 59}, "shares_of_the_highest_filled_state_percent": {"Cu 3d": 67, "Br 4p": 24, "N 2p": 6, "the rest": 3}, "shares_of_the_lowest_empty_state_percent": {"H 1s": 13, "Br 4p": 9, "N 2p": 6, "C 2p": 4, "Cu 3d": 2, "the rest": 67}}, "ground_state": {"method": "r²SCAN+rVV10", "program": "our DFT code", "energy_above_hull_meV_per_atom": 50, "magnetic_order": "none"}, "notes_on_the_results": {"notes": ["What a shell has below the lowest energy that is counted, as in the 2s bands of N, O and F, is left out, so its count can be short. That limit may run through a band here, so the marks and centres of C 2p, N 2p and H 1s may depend on it.", "The rest of the states lies in shells that aren't named, such as most elements' outer s, or in no orbital, as between the atoms. At the conduction-band bottom it is so large that the named shells are a poor description. Most metals' empty p shells aren't projected on, so their neighbours' counts and shares take in part of that weight.", "The remaining notes are on the crystal's structure and ground state.", "Its volume ends 5% smaller than in the measured structure from which it began. The calculation leaves out thermal and zero-point expansion."]}, "run_times": {"this_property": ["Our DFT code, r²SCAN+rVV10 single point with density of states (38 atoms, 84 k-points, 480-point k-mesh for the density of states): 1.7 min on 16 vCPUs (AMD EPYC)."]}}